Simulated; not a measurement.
{"formula": "CsYMnI6", "space_group": "P312", "property": "relaxed structure and formation energy", "method": {"name": "r²SCAN+U+rVV10 (U = 1.7 eV on Mn)", "program": "our DFT code", "known_error": "On oxides and halides with a U in our tests, it missed measured formation enthalpies by 0.03 eV per atom and volumes by 2% on average. Its competing phases and elements may have used any of our builds. Put on one zero, their energies agreed within 0.13 meV per atom in nine of ten, but about one magnetic run in fifty ended in another state."}, "notes": ["A learned potential took the relaxation's first steps, and DFT finished it. No distortion of lower symmetry was looked for, except any that an order of spins or orbitals brings, so the crystal may be unstable against one.", "The values with spin–orbit coupling rest on a further run, with no atom moved and the spins started along c. All the others leave it out. In our tests on six compounds, our DFT code and VASP differed by 0.01 eV per atom on average in the coupling's effect on the formation energy.", "The hull is built from a list of measured and predicted phases of these elements, in the same method. Most of those were relaxed by a learned potential and then loosely by DFT, which in a few left the potential's cell as it was.", "The energies of the metals with a U, and of O₂, F₂ and Cl₂, each have a shift that is fitted to measured formation enthalpies.", "Our list of phases has no other structure of this formula, so none was compared.", "In our tests on five chlorides and bromides, the gap in r²SCAN with a U was up to 1.5 eV too narrow.", "With spin–orbit coupling a gap in r²SCAN+U+rVV10 is usually too narrow, so it needn't be nearer the real one than the gap without.", "r²SCAN+U+rVV10 can choose the wrong magnetic order, or give one to a crystal that really has none."], "caution": "Some of these results are doubtful; see the notes after them.", "structure": {"cell": {"a": 7.594, "c": 8.597}, "sites": [["Cs", "1a", 0, 0, 0], ["Y", "1d", "1/3", "2/3", 0.5], ["Mn", "1f", "2/3", "1/3", 0.5], ["I", "6l", 0.3677, 0.0101, 0.3004]], "relaxed_in": "r²SCAN+U+rVV10 (U = 1.7 eV on Mn)", "before_relaxation": {"source": "a calculated one from the Alexandria database", "space_group": "P312", "cell": {"a": 7.738, "c": 8.746}, "sites": [["Cs", "1a", 0, 0, 0], ["Y", "1d", "1/3", "2/3", 0.5], ["Mn", "1f", "2/3", "1/3", 0.5], ["I", "6l", 0.3778, 0.0116, 0.3035]]}}, "values": {"formation_energy_eV_per_atom": -1.37, "energy_above_hull_meV_per_atom": 51, "band_gap_eV": 3.21, "gap_is_direct": false, "least_direct_gap_eV": 3.22, "density_g_per_cm3": 4.02, "volume_Å3_per_atom": 47.7, "magnetic_order": "ferromagnetic", "kind_of_order_is_decided_in_this_method": false, "net_moment_μB_per_formula_unit": 5.0, "formation_energy_with_spin_orbit_eV_per_atom": -1.352, "band_gap_with_spin_orbit_eV": 2.99, "dimensions_of_bonding": 3, "is_polar": false, "nearest_neighbours_Å": {"Mn–I": 2.92, "Y–I": 3.02, "Cs–I": 3.78}, "neighbours": {"Cs": "6 I at 3.78 Å [CsI₆ octahedron, angles 78 to 103°]", "Y": "6 I at 3.02 Å [YI₆ octahedron, angles 83 to 95°]", "Mn": "6 I at 2.92 Å [MnI₆ octahedron, angles 87 to 96°]", "I": "1 Mn at 2.92 Å, 1 Y at 3.02 Å and 1 Cs at 3.78 Å"}, "lowest_mixture_of_other_formulas": [{"formula": "Cs3YI6", "space_group": "P4_2/m", "share_of_atoms": 0.37, "formation_energy_eV_per_atom": -1.773, "structure_is_by_analogy": true}, {"formula": "MnI2", "space_group": "P-3m1", "share_of_atoms": 0.333, "formation_energy_eV_per_atom": -0.848, "structure_is_from": "the Materials Project"}, {"formula": "YI3", "space_group": "R-3", "share_of_atoms": 0.296, "formation_energy_eV_per_atom": -1.624, "structure_is_from": "the Materials Project"}], "energy_above_that_mixture_meV_per_atom": 51}, "notes_on_the_results": {"notes": ["Another state ties with parallel spins, which are shown by convention.", "Through its 6 I, Y shares edges with 3 Mn. Through its 6 I, Mn shares edges with 3 Y. That count leaves out Cs.", "The formation energy is relative to bcc Cs, hcp Y (ferromagnetic in r²SCAN+rVV10, unlike the real metal; the moments lower that metal by about 40 meV per Y atom), Mn's fitted energy and solid I₂.", "The magnetic order is undecided, since the lowest states are too close to rank with confidence. The spins lie 7.6 Å or more apart and hardly couple, so they would be paramagnetic at all but the lowest temperatures.", "The gap depends on the order: in r²SCAN+U+rVV10 and on the same k-points, another state, with opposed spins and no net moment, has a gap that is 0.13 eV wider.", "Occupations of the d shells' natural orbitals, out of 1 for each spin, with U = 1.7 eV on Mn: Mn, majority 1.00 × 5 and minority 0.11 × 2, 0.02 × 3.", "The band gap is indirect, from a point near k = (0, 0, 0.16) to Γ. At their nearest, the two edges' k-points lie 0.11 Å⁻¹ apart. Both edges of the gap belong to the majority spin. The least direct gap within one spin lies at Γ. Here k is in the reciprocal axes of the conventional cell."]}, "run_times": {"relaxation_and_ground_state": ["The learned potential PET-OMat, first guess at the structure, which DFT may not use (9 atoms): 9 s on 4 vCPUs (Intel Xeon).", "Our DFT code, r²SCAN+U+rVV10 single point, 4 runs (spin-polarised): from 18 s (9 atoms, 3×3×3 k-mesh, light settings) to 35 s (18 atoms, 12 k-points, light settings) on 4 vCPUs (Intel Xeon), summing to 1.8 min.", "Our DFT code, r²SCAN+U+rVV10 single point, 2 runs (18 atoms, 12 k-points, spin-polarised, light settings): 12 to 15 s each on 16 vCPUs (Intel Xeon).", "Our DFT code, r²SCAN+U+rVV10 relaxation, 4 runs (spin-polarised): from 7 s (9 atoms, 5×5×5 k-mesh, 2 steps) to 88 s (18 atoms, 96 k-points, 2 steps) on 16 vCPUs, summing to 2.4 min.", "Our DFT code, r²SCAN+U+rVV10 single point with band energies, 3 runs (9 atoms, 192 k-points, spin-polarised): from 18 s (bands at 12 k-points) to 49 s (bands at 13 k-points) on 16 vCPUs, summing to 88 s.", "Our DFT code, r²SCAN+U+rVV10 single point with band energies (9 atoms, 3×3×3 k-mesh, bands at 14 k-points, spin-polarised): 44 s on 4 vCPUs (Intel Xeon).", "Our DFT code, r²SCAN+U+rVV10+SOC single point with band energies, 2 runs (9 atoms, 3×3×3 k-mesh): 20 s (with a search for the band edges over many further k-points) and 26 s (bands at 14 k-points) on 16 vCPUs (Intel Xeon).", "Together these used 92 vCPU-minutes."]}}